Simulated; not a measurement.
{"formula": "Sc4As2PS", "space_group": "P2/m", "property": "plasma frequency and Fermi velocity", "method": {"name": "r²SCAN", "program": "The DFT code and BoltzTraP2 26.3.1", "known_error": "In our tests on 28 metals, its plasma frequencies missed the measured ones by 13% in the median and were mostly too high, most of all in the magnets Fe and FeSn, at 1.7 and 2.6 times the measured."}, "notes": ["BoltzTraP2 interpolated the bands from 950 irreducible k-points. The sums over the Fermi surface are at 300 K, without spin–orbit coupling. The plasma frequency is Drude's, unscreened. All electrons are taken to have one mean free path λ, which isn't calculated. Correlations that make electrons heavier are left out."], "values": {"plasma_frequency_eV": 3.97, "rms_fermi_velocity_1e5_m_per_s": 7.11, "resistivity_times_mean_free_path_1e-16_ohm_m2": 22.3, "lowest_plasma_frequency_eV": 3.94, "highest_plasma_frequency_eV": 3.99, "resistivity_times_mean_free_path_along_best_axis_1e-16_ohm_m2": 22.1, "resistivity_times_mean_free_path_along_worst_axis_1e-16_ohm_m2": 22.7}, "structure": {"cell": {"a": 6.577, "b": 3.798, "c": 6.576, "beta": 109.43}, "sites": [["Sc", "2m", 0.2451, 0, 0.7442], ["Sc", "2n", 0.2471, 0.5, 0.2529], ["As", "1a", 0, 0, 0], ["As", "1e", 0.5, 0.5, 0], ["P", "1f", 0, 0.5, 0.5], ["S", "1g", 0.5, 0, 0.5]], "relaxed_in": "r²SCAN", "starting_structure": "a calculated one from the Alexandria database"}, "ground_state": {"method": "r²SCAN", "program": "dft", "energy_above_hull_meV_per_atom": 8, "magnetic_order": "none"}, "notes_on_the_results": {"notes": ["The plasma frequency is 3.99 eV along b, 3.97 at 14° from c and 3.94 at 14° from the normal to the bc plane, with a root mean square of 3.97. On their own k-mesh, these sums have 0.23 states per eV and atom at the Fermi level.", "The resistivity times λ is 22.1 × 10⁻¹⁶ Ω m² along b, 22.2 at 5° from [101] and 22.7 at 5° from [10−1], with a harmonic mean of 22.3."]}, "run_times": {"this_property": ["r²SCAN single point with band energies, 5 runs (8 atoms, 288 k-points): from 7 s (bands at 320 k-points) to 18 s (bands at 950 k-points) on 16 vCPUs (AMD EPYC), summing to 59 s.", "BoltzTraP2, band interpolation and Boltzmann transport, 3 runs (8 atoms, 5 bands): from 5 s (134 irreducible k-points) to 6 s (950 irreducible k-points) on 4 vCPUs (AMD EPYC), summing to 16 s.", "Together these used 17 vCPU-minutes."]}}